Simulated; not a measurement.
{"formula": "KBaI3", "space_group": "Cmcm", "property": "band gap", "method": {"name": "HSE06, without phonons or spin–orbit coupling, but for the values that name the coupling", "program": "dft"}, "notes": ["HSE06's band edges were sought on its k-mesh, at points where the ground state's bands lie at or near their edges, and where its own levels pointed to a narrower gap. So a place that symmetry doesn't fix is usually taken from those bands, and is only rough.", "The change that spin–orbit coupling makes to the gap is from HSE06 made self-consistent with it.", "Coordinates of k are in the reciprocal axes of the conventional cell."], "values": {"band_gap_eV": 4.47, "gap_type": "indirect", "valence_top_at": "Γ", "conduction_bottom_at": "zone-boundary point k = (0, 1, 0)", "least_direct_gap_eV": 4.66, "least_direct_gap_at": "near k = (0, 0.79, 0)", "band_gap_with_spin_orbit_eV": 4.2, "least_direct_gap_with_spin_orbit_eV": 4.45}, "structure": {"cell": {"a": 4.861, "b": 15.57, "c": 12.283}, "sites": [["K", "4c", 0, 0.2468, 0.25], ["Ba", "4a", 0, 0, 0], ["I", "4c", 0, 0.9074, 0.25], ["I", "8f", 0, 0.3543, 0.5694]], "relaxed_in": "r²SCAN+rVV10", "starting_structure": "a guess, made by putting other elements into another crystal's structure, and relaxing or resizing it with learned potentials"}, "ground_state": {"method": "r²SCAN+rVV10", "program": "dft", "energy_above_hull_meV_per_atom": 53, "band_gap_eV": 3.88, "band_gap_with_spin_orbit_eV": 3.64, "magnetic_order": "none"}, "notes_on_the_results": {"notes": ["The remaining notes are on the crystal's structure and ground state.", "Another structure of this formula, one from Alexandria in space group Pnma, lies 37 meV per atom below the crystal."], "on_the_method": {"known_error": "In our tests on ten ionic halides to which it gave 4 to 6 eV, HSE06 was 1.1 to 2.6 eV narrower than the measured band gap."}}, "run_times": {"this_property": ["HSE06 single point with band energies, 2 runs (10 atoms, 12 k-points): 12 s (bands at 4 k-points) and 13 s (bands at 1 k-point) on 16 vCPUs (Intel Xeon).", "HSE06+SOC single point with band energies (10 atoms, 12 k-points, bands at 1 k-point): 39 s on 32 vCPUs (Intel Xeon).", "Together these used 27 vCPU-minutes."]}}